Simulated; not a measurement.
{"formula": "MgZn2S3", "space_group": "Imm2", "property": "piezoelectric response", "method": {"name": "r²SCAN, from the Berry phases and stresses of strained cells, the Born charges and the vibrations at Γ, at 0 K", "program": "dft", "known_error": "In our tests of r²SCAN on three crystals like wurtzite, d₃₃ was 2 to 20% from the measured one, and a soft crystal's coefficients, or those whose electrons' and atoms' parts largely cancel, can be much further off."}, "notes": ["The coefficients are the independent ones of one domain, in Voigt's notation, with x along a and y in the plane of a and b. e is for a held strain, and d for a free crystal.", "The remaining notes are on the crystal's structure and ground state.", "The gap in r²SCAN is typically 20 to 30% too narrow, by our tests."], "caution": "Some of these results are doubtful; see the notes after them.", "structure": {"cell": {"a": 3.869, "b": 11.63, "c": 5.489}, "sites": [["Mg", "2a", 0, 0, 0], ["Zn", "4d", 0, 0.3315, 0.001], ["S", "2b", 0, 0.5, 0.2335], ["S", "4d", 0, 0.1716, 0.2585]], "relaxed_in": "r²SCAN", "starting_structure": "a calculated one from the Alexandria database"}, "values": {"largest_longitudinal_e_C_per_m2": 0.23, "largest_longitudinal_d_pC_per_N": 2.9, "largest_shear_d_pC_per_N": 5.4, "size_of_hydrostatic_d_pC_per_N": 0.1, "largest_longitudinal_g_mV_m_per_N": 40.9, "largest_thickness_coupling_k2_percent": 0.6, "largest_shear_thickness_coupling_k2_percent": 1.6, "largest_clamped_film_e31f_C_per_m2": 0.21, "largest_harvesting_figure_GPa": 0.6, "e_C_per_m2": {"e15": -0.22, "e24": 0.2, "e31": -0.16, "e32": 0.19, "e33": -0.01}, "d_pC_per_N": {"d15": -5.4, "d24": 4.9, "d31": -1.8, "d32": 2.4, "d33": -0.6}, "elastic_constants_GPa": {"C11": 120, "C12": 34.6, "C13": 58.7, "C22": 120, "C23": 61.2, "C33": 95.6, "C44": 41.1, "C55": 40.3, "C66": 16.7}}, "ground_state": {"method": "r²SCAN", "program": "dft", "energy_above_hull_meV_per_atom": 21, "magnetic_order": "none"}, "notes_on_the_results": {"notes": ["The longitudinal e is largest in size along (x, y, z) = (0.81, 0.00, 0.58), at −0.23 C/m². Of that, +0.66 comes from the electrons with the atoms held, and −0.89 from the atoms' shifts.", "A plate's most nearly longitudinal thickness vibration has a coupling k² of up to 0.6%, with the plate's normal along (x, y, z) = (0.81, 0.00, 0.59). Along it, the static permittivity with the cell held is 7.8, and the stiffness against stretching is 126 GPa. A shear thickness vibration's k² is up to 1.6%, with the normal along a. Its motion is along (x, y, z) = (0.00, 0.00, 1.00), with an e of 0.22 C/m² in size and a stiffness at zero field of 40.3 GPa. The static permittivity along that normal is 7.9.", "In a film that its substrate holds in the plane, the transverse coefficient e₃₁,f, which is the charge on its faces for a stretch in the plane, is up to 0.21 C/m² in size, with the film's normal along (x, y, z) = (0.71, 0.71, 0.01). With that normal, e₃₁,f is −0.21 C/m² for a stretch along (x, y, z) = (0.50, −0.50, 0.71), against +0.21 for one across that. Of the −0.21, +0.57 comes from the electrons with the atoms held, and −0.78 from the atoms' shifts. The harvesting figure e₃₁,f²/ε is up to 0.6 GPa, with the normal along (x, y, z) = (0.71, 0.71, 0.01), where the film's relative permittivity is 7.8.", "In size, the largest longitudinal d is 2.9 pC/N, along (x, y, z) = (0.80, 0.00, 0.60). The largest voltage coefficient g of a plate with electrodes on its faces, which is d over the free crystal's permittivity, both along its normal, is 40.9 mV m/N, along (x, y, z) = (0.80, 0.00, 0.61). The largest shear coefficient of any cut is 5.4 pC/N in size, with the field along a, and the shear in a plane that contains the field. The hydrostatic coefficient, which is the polarisation that an equal pressure on all sides gives, is 0.1 pC/N in size. For a field along the polar axis, in whichever sense gives the larger result, the least of the three principal strain coefficients is −1.8 pC/N.", "The electrons' and the atoms' parts largely cancel, so e and the figures that follow from it are rough."]}, "run_times": {"this_property": ["r²SCAN DFPT Γ-point phonons, permittivity and Born charges with their ground state (6 atoms, 72 k-points, 72-point k-mesh for the density and further k-points of its own for the field's response): 30 s on 4 vCPUs (AMD EPYC).", "r²SCAN single point with Berry-phase polarisation, 7 runs (6 atoms, 7×7×7 k-mesh): 15 to 24 s each on 4 vCPUs (AMD EPYC), summing to 2.4 min.", "Together these used 12 vCPU-minutes."]}}